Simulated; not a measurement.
{"formula": "CaMnSnO4", "space_group": "Imma", "property": "electric field gradients and quadrupole couplings", "method": {"name": "r²SCAN+U (U = 1.7 eV on Mn)", "program": "dft", "known_error": "In our tests on 74 crystals, none a known magnet or with a U, 83 quadrupole couplings lay typically 10% from the measured ones, but small ones can be far off, and in four salts with nearly degenerate d orbitals Fe's Mössbauer splittings were mostly 1.6 to 3 times too large."}, "notes": ["The gradients are for atoms at rest. Vzz is the tensor's principal value of largest size. A coupling is the size of eQVzz/h, for the isotope's tabulated quadrupole moment Q (Stone, IAEA, INDC(NDS)-0833, 2021). A site's number counts its element's sites in the structure's order.", "Spin–orbit coupling is left out, which can move the gradients at and beside Sn. In our tests it moved some heavy elements' by next to nothing, and Bi's in Bi₂Se₃ by over half.", "The gradients are those of the magnetic state, whose order, uneven filling of the orbitals or slight distortion can give a site a gradient or an asymmetry that the structure's symmetry forbids. Where it makes a site's atoms differ, the largest is given. An NQR line leaves out the hyperfine field of that order, which would split it.", "The remaining notes are on the crystal's structure and ground state.", "In our tests on oxides of divalent Mn or Ni, the gap in r²SCAN with a U was mostly too narrow, by up to 1.8 eV.", "r²SCAN+U can choose the wrong magnetic order, or give one to a crystal that really has none."], "caution": "Some of these results are doubtful; see the notes after them.", "structure": {"cell": {"a": 6.379, "b": 6.423, "c": 9.354}, "sites": [["Ca", "4e", 0, 0.25, 0.613], ["Mn", "4a", 0, 0, 0], ["Sn", "4c", 0.25, 0.25, 0.25], ["O", "8h", 0, 0.0333, 0.2446], ["O", "8i", 0.2288, 0.25, 0.0323]], "relaxed_in": "r²SCAN+U (U = 1.7 eV on Mn)", "starting_structure": "a calculated one from the Alexandria database"}, "values": {"sites": {"Ca": {"Vzz_1e21_V_per_m2": -1.36, "asymmetry": 0.43, "isotope": "43Ca", "quadrupole_coupling_size_MHz": 1.34, "highest_NQR_line_MHz": 0.282}, "Mn": {"Vzz_1e21_V_per_m2": 5.27, "asymmetry": 0.59, "Vzz_axis": "at 80° to its shortest bond (to O)", "isotope": "55Mn", "quadrupole_coupling_size_MHz": 42.1, "highest_NQR_line_MHz": 11.9}, "Sn": {"Vzz_1e21_V_per_m2": -10.7, "asymmetry": 0.76}, "O1": {"Vzz_1e21_V_per_m2": -5.29, "asymmetry": 0.87, "isotope": "17O", "quadrupole_coupling_size_MHz": 3.28, "highest_NQR_line_MHz": 0.885}, "O2": {"Vzz_1e21_V_per_m2": 6.0, "asymmetry": 0.51, "isotope": "17O", "quadrupole_coupling_size_MHz": 3.71, "highest_NQR_line_MHz": 1.07}}}, "ground_state": {"method": "r²SCAN+U", "program": "dft", "energy_above_hull_meV_per_atom": 52, "magnetic_order": "antiferromagnetic"}, "notes_on_the_results": {"notes": ["By Löwdin's projections, Mn's d orbitals hold 5.22 electrons, and dxy + dx²−y² − (dxz + dyz)/2 − dz² is +0.04, with z along the axis of Vzz. These counts move charge from anions to cations, so they compare only between sites with like neighbours, and to about 0.03 electron. A positive imbalance makes Vzz more positive, but uneven p orbitals, which aren't counted, often outweigh it.", "Where the asymmetry is near 1, Vzz's sign and axis say little."]}, "run_times": {"this_property": ["r²SCAN+U single point with electric field gradients (28 atoms, 100 k-points, spin-polarised): 24 s on 16 vCPUs (AMD EPYC).", "r²SCAN+U single point (28 atoms, 100 k-points, spin-polarised): 29 s on 16 vCPUs (AMD EPYC).", "Together these used 14 vCPU-minutes."]}}